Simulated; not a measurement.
{"formula": "Ca2MgO3", "space_group": "P-3m1", "property": "vacancy", "of": {"defect": "Ca vacancy", "charge": 0}, "method": {"name": "r²SCAN supercell, relaxed in a fixed cell", "program": "dft", "known_error": "In 25 pure metals the vacancy's energy was 0.3 eV from the measured one on average and up to 1.1 eV off, and five vacancies other than O's in compounds with a gap were 0.2 to 1.1 eV too low; no alloy or metallic compound was checked, and of magnetic compounds only two oxides, whose O vacancies were 0.3 and 0.9 eV too high."}, "notes": ["It is in a supercell of 72 atoms that repeats every 10.3 Å.", "In the compound the chemical potential of Ca is at most its element's, and wherever it is lower, the vacancy costs less by as much.", "Only the neutral defect was calculated, though in a crystal with a gap a charged one may cost less.", "The remaining notes are on the crystal's structure and ground state.", "The gap in r²SCAN is typically 20 to 30% too narrow, by our tests."], "caution": "Some of these results are doubtful; see the notes after them.", "structure": {"cell": {"a": 3.257, "c": 7.999}, "sites": [["Ca", "2d", "1/3", "2/3", 0.323], ["Mg", "1a", 0, 0, 0], ["O", "1b", 0, 0, 0.5], ["O", "2d", "1/3", "2/3", 0.8536]], "relaxed_in": "r²SCAN", "starting_structure": "a calculated one from the Open Quantum Materials Database"}, "values": {"formation_energy_with_its_atom_put_in_its_element_eV": 8.73, "the_same_with_no_atom_moved_eV": 10.17, "element_as": "fcc Ca (space group Fm-3m)", "change_of_net_moment_muB": null}, "ground_state": {"method": "r²SCAN", "program": "dft", "energy_above_hull_meV_per_atom": 80, "magnetic_order": "none"}, "notes_on_the_results": {"notes": ["Relaxing moves the nearest atoms: 6 O by 0.15 Å outwards.", "It has no moment. A state with 1.9 μB lies 0.11 eV lower in this cell. It was set aside, since it lies higher once each has its estimated correction for band filling. That estimate is rough for such a vacancy, so its moment is unsure. The crystal's gap in r²SCAN is 4.60 eV, and the vacancy leaves 2.0 holes in the valence band or near it. Electrons or holes crowd the band of so small a cell, and an estimate of that, 0.28 eV, has been taken off the energy. Even so, the vacancy's energy can lie 0.5 eV from a lone one's.", "Many real oxides, nitrides and halides trap a hole on one or two anions beside a cation's vacancy, and a functional without exact exchange tends to spread it. So such a vacancy's empty levels may lie much deeper in the gap, and nothing here shows that it is a shallow acceptor.", "A learned potential (PET-OMat) gave DFT its first guess, and found no other low minimum by pushing the atoms around this vacancy. Three further starting structures for DFT had a new bond between two of the vacancy's anions. Those gave no clearly lower form. Also relaxed: the same site from a starting structure with bonded anions, 0.90 eV higher (its largest move is O's 0.89 Å and its shortest new contact is O–O at 1.55 Å); the same site from a starting structure with bonded anions, 1.12 eV higher (its largest move is O's 2.23 Å, its shortest new contact is O–O at 1.49 Å and its highest filled level lies about 0.4 eV above the valence band); the same site from a starting structure with bonded anions, 1.49 eV higher (its largest move is O's 0.99 Å and its shortest new contact is O–O at 1.53 Å)."]}, "run_times": {"this_property": ["The learned potential PET-OMat, relaxations of a supercell with a vacancy (71 atoms, 1 defect position): 40 s on 16 vCPUs (AMD EPYC).", "r²SCAN relaxation in a fixed cell, 6 runs (9 k-points): from 19 s (72 atoms, 4 steps) to 57 s (71 atoms, 12 steps) on 16 vCPUs (AMD EPYC), summing to 3.7 min.", "r²SCAN single point, 9 runs (71 atoms): from 23 s to 40 s (both of those: 9 k-points, spin-polarised) on 16 vCPUs (AMD EPYC), summing to 4.9 min.", "r²SCAN single point, 3 runs: from 5 s (6 atoms, 108 k-points) to 40 s (71 atoms, 9 k-points) on 4 vCPUs (AMD EPYC), summing to 52 s.", "Together these used 2.5 vCPU-hours.", "Its runs, timed or not, include those on the perfect crystal, but not any shared ones behind its element's energy."]}}